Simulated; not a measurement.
{"formula": "Rb2Cu2AuBr6", "space_group": "C2/m", "property": "optical response and colour of a metal", "method": {"name": "r²SCAN+rVV10", "program": "dft", "known_error": "In our tests on 21 metals, its reflectance near 633 nm missed the measured one by 4 percentage points in the median, but by 19 to 28 in copper, TiN and AuAl₂, and in an earlier test by 38 in VN."}, "notes": ["The spectrum is that of independent particles, without local fields or spin–orbit coupling. The free electrons' damping isn't calculated, but taken as 0.1 eV. The transitions between bands are smeared by 0.1 eV, and their lifetimes, which would smooth peaks and dips, are left out.", "A reflectance is a flat surface's at normal incidence, and the colour is that of its mirror reflection in daylight. They and ε are means over polarisations. The film is free-standing and has that mean ε, and the sunlight is AM1.5G. The sphere is far smaller than the wavelength, and a value for a range is a mean over photon energy.", "The lowest plasmon is taken as the first energy at which ε₁ rises through zero with an ε₂ under 2, or under 5 if that zero is sharp. The strongest peak of energy loss can lie far higher. Over 8 eV ε₁ often grazes zero, so the plasmon can be many eV wide, and another zero could have counted. Its energy hasn't been tested against measurement.", "The remaining notes are on the crystal's structure and ground state.", "r²SCAN binds monovalent Cu in halides too weakly against divalent Cu and the metal, by 0.3 to 0.5 eV for each Cu atom in our tests against measurement. So it makes the real CuCl, CuBr and CuI unstable, and halides with less Cu too stable."], "structure": {"cell": {"a": 13.986, "b": 7.246, "c": 7.053, "beta": 112.58}, "sites": [["Rb", "4i", 0.2232, 0, 0.7006], ["Cu", "4i", 0.4428, 0, 0.3048], ["Au", "2a", 0, 0, 0], ["Br", "4i", 0.2649, 0, 0.2103], ["Br", "8j", 0.0473, 0.2499, 0.2853]], "relaxed_in": "r²SCAN+rVV10", "starting_structure": "a calculated one from the Alexandria database"}, "values": {"unscreened_plasma_energy_of_free_electrons_eV": 1.55, "least_unscreened_plasma_energy_over_polarisations_eV": 0.11, "polarisation_of_plasmon_and_onset": "in the direction in which the crystal conducts best", "lowest_plasmon_eV": 20.94, "interband_onset_eV": 0.55, "reflectance_percent": {"450 nm": 13, "550 nm": 12, "633 nm": 13, "650 nm": 15}, "permittivity_at_633_nm": {"ε1": 3.5, "ε2": 1.3}, "interband_ε2": {"0.5 eV": 1.6, "0.75 eV": 3.8, "1 eV": 2.2, "1.25 eV": 1.2, "1.5 eV": 1.1, "2 eV": 1.3, "3 eV": 1.5, "5 eV": 1.8}, "colour_CIELAB": {"L*": 42, "a*": 2, "b*": -2, "C*": 3}, "sunlight_absorbed_by_an_opaque_piece_percent": 84, "daylight_through_a_10_nm_film_percent": 85, "width_of_hyperbolic_range_eV": 0.32, "absorption_of_a_small_sphere_in_water_um2_per_um3": {"400 to 700 nm": 8.0, "700 to 1350 nm": 6.3}, "mean_interband_ε2_from_800_to_2500_nm": 2.2}, "ground_state": {"method": "r²SCAN+rVV10", "program": "dft", "energy_above_hull_meV_per_atom": 86, "magnetic_order": "none"}, "notes_on_the_results": {"notes": ["The free electrons' plasma energy is 1.55 eV (2.4 along b, 1.3 along c and 0.1 perpendicular to the bc plane). The plasmon is given for light polarised in the direction in which the crystal conducts best. That polarisation's ε₁ first rises through zero at 1.12 eV, but with an ε₂ of 4.1 that is too damped to count as a plasmon. With such a loss a zero counts only if its width is under a fifth of its energy, and this one's width is more than that energy. The lowest zero that is sharp, or has little loss, is the plasmon at 20.94 eV.", "Up to 8 eV, the mean ε₂ of the transitions between bands has local peaks of 4.0 at 0.7 eV and 1.8 at 2.8 eV. For light polarised in the direction in which the crystal conducts best, the ε₂ of the transitions between bands first reaches 1 at 0.55 eV. A clear window, in which it stays under 1 just above the plasmon, is looked for only where the plasmon lies under 5 eV.", "At 633 nm, depending on the polarisation, the reflectance runs from 10 to 16%, a contrast of 6 points.", "Between 0.5 and 5 eV, a small sphere of it in water absorbs with its most prominent peak at 0.88 eV, where its cross-section for each volume is 10 μm² per μm³ and ε is −0.66 + 3.5i for the polarisation that absorbs most. By 5 eV that cross-section has risen further, to 17. The sphere's plasmon needs ε₁ near −3.5 and a small ε₂.", "From 0.3 eV, the lowest energy that is looked at, to 0.62 eV the crystal is hyperbolic: ε₁ is negative for one polarisation and positive for another, and in both larger in size than ε₂. The loss matters least at 0.42 eV, where ε is −22 + 7.1i along b and 4.5 + 0.35i at 8° from a. Its upper end is set by the negative ε₁, and just beyond it ε is −4.1 + 4.6i along b.", "The remaining notes are on the crystal's structure and ground state.", "The ground state's Fermi level lies about 0.5 eV below a gap of about 0.5 eV, with 1 hole between them for every 11 atoms."]}, "run_times": {"this_property": ["r²SCAN+rVV10 single point with independent-particle optics (11 atoms, 192 k-points, 148 bands, k·p interpolation between the k-points): 59 s on 16 vCPUs (Intel Xeon)."]}}